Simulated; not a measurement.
{"formula": "BaLaAgSe3", "space_group": "Cmcm", "property": "spin–orbit splittings at the band edges", "method": {"name": "r²SCAN with spin–orbit coupling", "program": "our DFT code", "known_error": "In our tests on 11 semiconductors with no atom heavier than tellurium, r²SCAN's split-off energies were typically 5% under the measured ones (in Carrier and Wei, arXiv:cond-mat/0403409), while its gaps are usually too narrow, and its spin splittings have had only one test against measurement (Sakano et al., arXiv:1205.3005)."}, "notes": ["The bands, and so the gap, were made self-consistent with spin–orbit coupling, with no atom moved.", "The crystal has an inversion, which with time reversal keeps every level twofold, so no band's spins are split.", "Coordinates of k are in the reciprocal axes of the conventional cell.", "The remaining notes are on the crystal's structure and ground state.", "r²SCAN+rVV10 puts Cu's and Ag's filled d levels too high, so such a compound's gap is typically 0.6 to 1.1 eV too narrow, and can close."], "values": {"r²SCAN_gap_without_the_coupling_eV": 1.89, "r²SCAN_gap_with_the_coupling_eV": 1.81, "valence_top_at": "Γ", "conduction_bottom_at": "zone-boundary point k = (0, 1, 0)", "valence_split_off_energy_eV": 0.26, "valence_spin_splitting_meV": 0, "valence_spin_splitting_coefficient_α_eV_Å": 0, "conduction_spin_splitting_meV": 0, "conduction_spin_splitting_coefficient_α_eV_Å": 0}, "structure": {"cell": {"a": 4.375, "b": 14.167, "c": 11.079}, "sites": [["Ag", "4c", 0, 0.4714, 0.25], ["Ba", "4c", 0, 0.7497, 0.25], ["La", "4a", 0, 0, 0], ["Se", "4c", 0, 0.0813, 0.25], ["Se", "8f", 0, 0.3591, 0.0605]], "relaxed_in": "r²SCAN+rVV10", "starting_structure": "a calculated one from the Alexandria database"}, "ground_state": {"method": "r²SCAN+rVV10", "program": "our DFT code", "energy_above_hull_meV_per_atom": 0, "magnetic_order": "none"}, "repeats": [{"of": "a study of the band edges with spin–orbit coupling", "report": ["VASP calculated the crystal again in r²SCAN with spin–orbit coupling, self-consistently and with no atom moved. VASP's levels were taken at the k-points of our DFT code's edges. The bands without the coupling are our DFT code's.", "Band gap with the coupling: 1.81 eV, indirect, from Γ to the zone-boundary point k = (0, 1, 0). Here k is in the reciprocal axes of the conventional cell.", "Without the coupling, the valence edge at Γ has three levels within 56 meV. With it, the second pair of levels there lies 52 meV lower than the first, and the third 287 meV lower. That fits one threefold level which the crystal field has split, with a split-off energy of 258 meV, though the levels' orbitals weren't examined.", "Without the coupling, the conduction edge isn't a threefold level that lies clear of the other bands, so it gets no split-off energy.", "The crystal has an inversion, which with time reversal keeps every level twofold, so no band's spins are split."]}], "notes_on_the_results": {"notes": ["Without the coupling, the valence edge at Γ has three levels within 56 meV. With it, the second pair of levels there lies 47 meV lower than the first, and the third 284 meV lower. That fits one threefold level which the crystal field has split, with a split-off energy of 257 meV, though the levels' orbitals weren't examined.", "Without the coupling, the conduction edge isn't a threefold level that lies clear of the other bands, so it gets no split-off energy."]}, "run_times": {"this_property": ["Our DFT code, r²SCAN single point, 2 runs (12 atoms): 9 s (24 k-points) and 11 s (108 k-points) on 4 vCPUs (AMD EPYC).", "Our DFT code, r²SCAN single point with band energies, 3 runs (12 atoms, 24 k-points): from 7 s (bands at 8 k-points) to 17 s (bands at 53 k-points) on 4 vCPUs (AMD EPYC), summing to 35 s.", "Our DFT code, r²SCAN+SOC single point with band energies (12 atoms, 24 k-points, with a search for the band edges over many further k-points): 23 s on 16 vCPUs (AMD EPYC).", "Together these used 9.8 vCPU-minutes."]}}